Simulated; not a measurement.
{"formula": "SrLa3Ga2", "space_group": "Pmc2_1", "property": "plasma frequency and Fermi velocity", "method": {"name": "r²SCAN", "program": "The DFT code and BoltzTraP2 26.3.1", "known_error": "In our tests on 28 metals, its plasma frequencies missed the measured ones by 13% in the median and were mostly too high, most of all in the magnets Fe and FeSn, at 1.7 and 2.6 times the measured."}, "notes": ["BoltzTraP2 interpolated the bands from 630 irreducible k-points. The sums over the Fermi surface are at 300 K, without spin–orbit coupling. The plasma frequency is Drude's, unscreened. All electrons are taken to have one mean free path λ, which isn't calculated. Correlations that make electrons heavier are left out.", "These are the figures of the magnetic order that is given, and can change much with that order."], "caution": "The crystal's structure or ground state is in some doubt; see the notes after the results.", "structure": {"cell": {"a": 5.077, "b": 9.245, "c": 8.217}, "sites": [["Sr", "2a", 0, 0.0761, 0], ["La", "2a", 0, 0.3362, 0.3723], ["La", "2b", 0.5, 0.1693, 0.6715], ["La", "2b", 0.5, 0.4266, 0.0475], ["Ga", "2a", 0, 0.3544, 0.7554], ["Ga", "2b", 0.5, 0.1522, 0.2859]], "relaxed_in": "r²SCAN", "starting_structure": "a calculated one from the Alexandria database"}, "values": {"plasma_frequency_eV": 1.24, "rms_fermi_velocity_1e5_m_per_s": 1.82, "resistivity_times_mean_free_path_1e-16_ohm_m2": 64.4, "lowest_plasma_frequency_eV": 1.01, "highest_plasma_frequency_eV": 1.59, "resistivity_times_mean_free_path_along_best_axis_1e-16_ohm_m2": 43.1, "resistivity_times_mean_free_path_along_worst_axis_1e-16_ohm_m2": 90.5, "spin_polarisation_of_current_percent": 79}, "ground_state": {"method": "r²SCAN", "program": "dft", "energy_above_hull_meV_per_atom": 40, "magnetic_order": "ferromagnetic"}, "notes_on_the_results": {"notes": ["The plasma frequency is 1.59 eV along c, 1.04 along b and 1.01 along a, with a root mean square of 1.24.", "The resistivity times λ is 43.1 × 10⁻¹⁶ Ω m² along c, 81.0 along a and 90.5 along b, with a harmonic mean of 64.4.", "The mean plasma frequency is 1.18 eV for the majority spin and 0.41 eV for the minority spin, which add in squares. In these sums the two spins have 0.53 and 0.04 states per eV and atom, with root-mean-square velocities of 1.79 and 2.24 × 10⁵ m/s. With one relaxation time, the current's spin polarisation is 79%, in favour of the majority spin.", "The remaining notes are on the crystal's structure and ground state.", "DFT often gives a metal weak moments that the real one lacks, so this one's may not be real."]}, "run_times": {"this_property": ["r²SCAN single point with band energies, 7 runs (12 atoms, 224 k-points, spin-polarised): from 82 s (bands at 48 k-points) to 2.9 min (bands at 630 k-points) on 16 vCPUs (AMD EPYC), summing to 15 min.", "BoltzTraP2, band interpolation and Boltzmann transport, 4 runs (12 atoms): from 3 s (17 bands, 48 irreducible k-points) to 6 s (18 bands, 630 irreducible k-points) on 4 vCPUs (AMD EPYC), summing to 17 s.", "Together these used 4.0 vCPU-hours."]}}